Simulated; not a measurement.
{"formula": "Ba2ZnCoO2Te2", "space_group": "P3m1", "property": "refractive index and optical absorption", "method": {"name": "r²SCAN+rVV10 by independent particles, moved to HSE06's gap, without excitons, local fields, phonons or spin–orbit coupling", "program": "dft", "known_error": "We have no test on magnets, and in our tests on 54 other crystals with direct gaps over 1.2 eV, it missed the refractive index measured below the gap by 3% on average."}, "notes": ["The onsets share the error of HSE06's gap. In our tests on 44 magnetic insulators of 3d metals, HSE06 missed the measured gap, mostly an edge of absorption, by 0.7 eV on average, and was usually too wide.", "The remaining notes are on the crystal's structure and ground state.", "Without a U, the gap in r²SCAN+rVV10 of a compound with moments on an open d shell can be several times too narrow.", "r²SCAN+rVV10 can choose the wrong magnetic order, or give one to a crystal that really has none.", "r²SCAN puts the magnetic metals Cr, Fe and Co too low in energy beside many of their compounds, so this crystal's energy above the hull may be too high."], "caution": "Some of these results are doubtful; see the notes after them.", "structure": {"cell": {"a": 4.293, "c": 12.559}, "sites": [["Ba", "1a", 0, 0, 0], ["Ba", "1b", "1/3", "2/3", 0.4944], ["Zn", "1c", "2/3", "1/3", 0.7021], ["Co", "1c", "2/3", "1/3", 0.2052], ["O", "1c", "2/3", "1/3", 0.0587], ["O", "1c", "2/3", "1/3", 0.5523], ["Te", "1a", 0, 0, 0.2797], ["Te", "1b", "1/3", "2/3", 0.785]], "relaxed_in": "r²SCAN+rVV10", "starting_structure": "a calculated one from the Open Quantum Materials Database"}, "values": {"refractive_index_at_long_wavelengths": 2.26, "electronic_permittivity": 5.12, "refractive_index_at_589_nm": 2.39, "refractive_index_at_589_nm_by_polarisation": {"across c": 2.47, "along c": 2.21}, "birefringence_at_long_wavelengths": 0.195, "birefringence_at_589_nm": 0.276, "abbe_number": null, "onset_of_direct_absorption_at_1_per_μm_eV": 2.82, "onset_above_band_gap_eV": 0.28, "onset_of_direct_absorption_at_10_per_μm_eV": 3.38, "direct_absorption_at_589_nm_per_μm": 0, "efficiency_of_an_ideal_solar_cell_0.5_μm_thick_by_direct_absorption_percent": 8.2}, "ground_state": {"method": "r²SCAN+rVV10", "program": "dft", "energy_above_hull_meV_per_atom": 59, "magnetic_order": "antiferromagnetic"}, "notes_on_the_results": {"notes": ["Every transition is moved up by 1.47 eV, which makes the least direct gap 2.55 eV, as in HSE06. That is also its band gap, to within 0.02 eV.", "The transition across r²SCAN+rVV10's least direct gap is forbidden or nearly so: its Kane energy 2|p|²/m is under 0.01 eV. The first transition at that point whose mean Kane energy is 1 eV or more lies 1.64 eV higher.", "Some polarisation reaches 1 per μm at 2.63 eV, and at 3.09 eV all of them do, a spread of 0.47 eV. By axis, it is first reached at 2.65 eV across c and 3.09 eV along c. In between, the strongest absorption falls back to 1.7 per μm, at 2.72 eV.", "Up to 10 eV, the mean ε₂, smoothed by 0.1 eV, has peaks of 2.0 at 3.6 eV, 7.4 at 5.5 eV and 8.8 at 7.6 eV.", "The mean index rises by 0.1382 from 656 to 486 nm, for an Abbe number of 10.0, which doesn't count, since the crystal absorbs at or near those wavelengths.", "Sunlight (AM1.5G) offers 5.7 mA/cm² above the band gap of 2.54 eV, of which a film 500 nm thick on a mirror, with no reflection at its front, absorbs 4.0. With only the radiative loss of a perfect absorber with that gap, a film's efficiency would be 8.2%. That is as uncertain as the absorption near the edge.", "The shift exceeds the gap that it corrects, so the strength of the absorption near the edge is uncertain. Where that absorption is strong, the index is uncertain too, even at long wavelengths. In a magnet one shift for all transitions is crude, and those within an ion's own shell, which colour many such crystals, are missing. Its magnetic order, with its orbitals, has less symmetry than the given structure, and so adds to any difference between polarisations. Domains, or warmth, would average that part out. If p, d or f levels of Te form a band edge, spin–orbit coupling mixes them, which can brighten a weak or forbidden transition, though not one that parity forbids, and can shrink the spread between polarisations.", "The order of its spins splits polarisations that the given structure makes alike, so the spread of the onsets is unsure, and the birefringence may owe something to that order.", "The remaining notes are on the crystal's structure and ground state.", "A non-collinear magnetic order, of which none was calculated, is likely to be lower.", "In its magnetic order, a distortion shifts atoms by up to 0.01 Å, which is averaged out in the structure that is given."]}, "run_times": {"this_property": ["HSE06 single point with band energies (32 atoms, 15 k-points, bands at 5 k-points, spin-polarised): 3.9 min on 32 vCPUs (AMD EPYC).", "r²SCAN+rVV10 single point with independent-particle optics (32 atoms, 72 k-points, 391 bands, k·p interpolation between the k-points, spin-polarised): 7.7 min on 16 vCPUs (AMD EPYC).", "r²SCAN+rVV10 single point with independent-particle optics (32 atoms, 72 k-points, 1 k-point for the optics, 108 empty bands, spin-polarised): 7.5 min on 16 vCPUs (AMD EPYC).", "Together these used 6.1 vCPU-hours."]}}